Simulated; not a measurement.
{"formula": "LaAs2", "space_group": "P2_1/c", "property": "point defect", "of": {"defect": "Te on As's site", "site": ["As", "4e", 0.4649, 0.15, 0.6704]}, "method": {"name": "r²SCAN+rVV10 supercell at one k-point, searched from several starting structures in PBEsol, corrected for its size, and set against HSE06's band edges", "program": "VASP 6.6.1, with our DFT code for the band edges and the permittivity, and pydefect 0.10.1 for the correction"}, "notes": ["Charges from +1 to −1 were calculated, in a supercell of 48 atoms whose images lie 11.0 Å apart. There, at one mean-value k-point, away from Γ, VASP relaxed eleven defect structures with PBEsol, and then, with r²SCAN+rVV10, the best at each charge that the defect held. A relaxation stops, often at its first step in the second functional, once it is predicted to gain under 4 meV more in the first or 8 meV in the second, and that gain is counted. One that runs out of steps may have up to 50 meV left. The size correction (after Kumagai and Oba) uses a static permittivity of 19 to 27 by axis. Of two sites it is on the one that is lowest at a charge of +1, by 0.29 eV in PBEsol. Its other charges were started only there, and on another site its levels may differ."], "caution": "Some of these results are doubtful; see the notes after them.", "structure": {"cell": {"a": 4.24, "b": 6.935, "c": 10.683, "beta": 106.6}, "sites": [["La", "4e", 0.0877, 0.1847, 0.361], ["As", "4e", 0.284, 0.6228, 0.4506], ["As", "4e", 0.4649, 0.15, 0.6704]], "relaxed_in": "r²SCAN+rVV10", "starting_structure": "a calculated one from the Materials Project"}, "values": {"host_band_gap_eV": 0.4, "stable_charges": [1, 0, -1], "transition_levels": [{"charges": "+1/0", "above_valence_band_eV": 0.26, "below_conduction_band_eV": 0.14}, {"charges": "0/-1", "above_valence_band_eV": 0.26, "below_conduction_band_eV": 0.14}], "formation_energy_with_fermi_level_at_valence_band_top_eV": {"+1": 0.6, "0": 0.86, "-1": 1.11}, "formation_energy_with_fermi_level_in_mid_gap_eV": 0.8, "growth_for_these_energies": {"favours_the_defect": "most", "chemical_potentials_from_elements_at_0_K_eV": {"Te": -0.81, "As": 0.0}, "in_equilibrium_with": ["solid LaAsTe from the Materials Project"]}, "unpaired_electrons": {"+1": 0, "0": 1, "-1": 0}}, "ground_state": {"method": "r²SCAN+rVV10", "program": "our DFT code", "energy_above_hull_meV_per_atom": 0, "magnetic_order": "none"}, "notes_on_the_results": {"notes": ["Aligned by the mean electrostatic potential, HSE06's valence-band top lies 0.06 eV below r²SCAN+rVV10's, and its conduction-band bottom 0.06 eV above r²SCAN+rVV10's, whose gap is 0.28 eV with the supercell's settings. Unless it is said below, a deep level stays put while those edges move, so its depth changes by that edge's shift.", "At a charge of +1, it has 1 As at 2.68 Å and 3 La at 3.18 to 3.24 Å, where As had 1 As at 2.46 Å and 3 La at 3.06 to 3.14 Å. At a charge of 0, with one unpaired electron and 59% of the atoms' spin on two As and one Te, it has 2 As at 2.98 to 3.41 Å and 5 La at 3.17 to 3.27 Å, where As had 2 As at 2.46 to 3.45 Å and 5 La at 3.06 to 3.25 Å. At a charge of −1, it has 5 La at 3.15 to 3.28 Å and 4 As at 3.16 to 3.70 Å, where As had 4 As at 2.46 to 3.84 Å and 5 La at 3.06 to 3.25 Å, and lies 0.3 Å off the site.", "Much of the conduction-band bottom lies on La, whose 4f levels r²SCAN+rVV10 misplaces, so the defect's levels are less sure than usual.", "The charge 0 is stable by only 0.01 eV, which is within this method's error, so it may not be stable at all. Only the nearest neighbours are listed, so longer bonds may be left out.", "The remaining notes are on the crystal's structure and ground state.", "In r²SCAN+rVV10, a gap as narrow as this crystal's is often half the real one, or less."], "on_the_method": {"known_error": "Twenty donors' levels were 0.15 eV from measured ones on average, but the seven deeper than 0.1 eV were 0.4 off and the worst 1.4; formation energies were 0.5 eV off for Schottky and Frenkel pairs, nearly all in halides, and a like calculation of neutral oxygen vacancies was 0.8 eV off."}}, "run_times": {"this_property": ["Our DFT code, r²SCAN single point, 2 runs (12 atoms): 11 s (36 k-points) and 24 s (126 k-points) on 4 vCPUs (AMD EPYC).", "Our DFT code, r²SCAN single point with band energies, 2 runs (12 atoms, 72 k-points): 12 s (bands at 47 k-points) and 20 s (bands at 157 k-points) on 16 vCPUs (AMD EPYC).", "Our DFT code, r²SCAN single point with band energies (12 atoms, 72 k-points, bands at 10 k-points): 15 s on 4 vCPUs (AMD EPYC).", "Our DFT code, HSE06 single point with band energies (12 atoms, 48 k-points, bands at 7 k-points): 5.4 min on 16 vCPUs (Intel Xeon).", "Our DFT code, r²SCAN single point with band energies (12 atoms, 72 k-points, bands at 4 k-points): 26 s on 4 vCPUs (Intel Xeon).", "Our DFT code, r²SCAN DFPT Γ-point phonons, permittivity and Born charges with their ground state (12 atoms, 72 k-points, further k-points of its own for the field's response): 2.4 min on 16 vCPUs (Intel Xeon).", "pydefect, finite-size charge corrections, 10 runs: 2 s each on 4 vCPUs (AMD EPYC), summing to 20 s.", "Its runs, timed or not, include those on the perfect crystal, and any on an element, but not those behind its hull of competing phases."]}}